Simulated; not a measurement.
{"formula": "Y6MgAg5", "space_group": "Immm", "property": "optical response and colour of a metal", "method": {"name": "r²SCAN", "program": "dft", "known_error": "In our tests on 21 metals, its reflectance near 633 nm missed the measured one by 4 percentage points in the median, but by 19 to 28 in copper, TiN and AuAl₂, and in an earlier test by 38 in VN."}, "notes": ["The spectrum is that of independent particles, without local fields or spin–orbit coupling. The free electrons' damping isn't calculated, but taken as 0.1 eV. The transitions between bands are smeared by 0.1 eV, and their lifetimes, which would smooth peaks and dips, are left out.", "A reflectance is a flat surface's at normal incidence, and the colour is that of its mirror reflection in daylight. They and ε are means over polarisations. The film is free-standing and has that mean ε, and the sunlight is AM1.5G. The sphere is far smaller than the wavelength, and a value for a range is a mean over photon energy.", "r²SCAN puts the filled d bands of Ag too high, so any transitions from them begin too low, in a true metal by some tenths of an eV.", "The lowest plasmon is taken as the first energy at which ε₁ rises through zero with an ε₂ under 2, or under 5 if that zero is sharp. The strongest peak of energy loss can lie far higher. Over 8 eV ε₁ often grazes zero, so the plasmon can be many eV wide, and another zero could have counted. Its energy hasn't been tested against measurement."], "values": {"unscreened_plasma_energy_of_free_electrons_eV": 3.68, "least_unscreened_plasma_energy_over_polarisations_eV": 3.49, "polarisation_of_plasmon_and_onset": "none, as they are those of the mean ε", "lowest_plasmon_eV": 11.26, "interband_onset_eV": null, "reflectance_percent": {"450 nm": 38, "550 nm": 45, "633 nm": 49, "650 nm": 50}, "permittivity_at_633_nm": {"ε1": -3.0, "ε2": 9.3}, "interband_ε2": {"0.5 eV": 67, "0.75 eV": 52, "1 eV": 27, "1.25 eV": 13, "1.5 eV": 9.3, "2 eV": 9.1, "3 eV": 7.0, "5 eV": 5.2}, "plasmonic_quality_−ε1/ε2_at_633_nm": 0.32, "colour_CIELAB": {"L*": 73, "a*": 2, "b*": 8, "C*": 8}, "sunlight_absorbed_by_an_opaque_piece_percent": 41, "daylight_through_a_10_nm_film_percent": 45, "width_of_hyperbolic_range_eV": 0.0, "absorption_of_a_small_sphere_in_water_um2_per_um3": {"400 to 700 nm": 29, "700 to 1350 nm": 8.4}, "mean_interband_ε2_from_800_to_2500_nm": 31}, "structure": {"cell": {"a": 5.157, "b": 7.307, "c": 15.5}, "sites": [["Y", "4g", 0, 0.2602, 0], ["Y", "8l", 0, 0.2459, 0.3294], ["Mg", "2b", 0, 0.5, 0.5], ["Ag", "2c", 0.5, 0.5, 0], ["Ag", "4i", 0, 0, 0.1551], ["Ag", "4j", 0.5, 0, 0.3332]], "relaxed_in": "r²SCAN", "starting_structure": "a calculated one from the Alexandria database"}, "ground_state": {"method": "r²SCAN", "program": "dft", "energy_above_hull_meV_per_atom": 10, "magnetic_order": "none"}, "notes_on_the_results": {"notes": ["The free electrons' plasma energy is 3.68 eV (3.8 along a, 3.5 along b and 3.7 along c). The mean ε₁ first rises through zero at 2.96 eV, but with an ε₂ of 7.1 that is too damped to count as a plasmon. The lowest zero that is sharp, or has little loss, is the plasmon at 11.26 eV.", "Up to 8 eV, the mean ε₂ of the transitions between bands has a local peak of 7.0 at 5.8 eV. It is already over 1 at 0.3 eV, the lowest energy that is looked at, so no onset is given. A clear window, in which it stays under 1 just above the plasmon, is looked for only where the plasmon lies under 5 eV.", "The absorption of a small sphere of it in water has no strong, clear peak between 0.5 and 5 eV, but rises to 70 μm² per μm³ by 5 eV. The sphere's plasmon needs ε₁ near −3.5 and a small ε₂.", "From 2.75 eV to 3.06 eV, ε₁ is negative for one polarisation and positive for another, and that is the widest of several such stretches. But to count as hyperbolic it has to be larger in size than ε₂ in both, and no such range is 0.05 eV wide. Within that stretch it comes nearest at 2.96 eV, where ε is 0.34 + 6.9i along a, −0.34 + 6.9i along b and 0.00 + 7.7i along c."]}, "run_times": {"this_property": ["r²SCAN single point with independent-particle optics (12 atoms, 192 k-points, 96-point k-mesh for the optics, 199 bands, k·p interpolation between the k-points): 2.0 min on 4 vCPUs (AMD EPYC)."]}}